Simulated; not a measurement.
{"formula": "Y3MgO", "space_group": "Pm-3m", "property": "Bader charges", "method": {"name": "r²SCAN, with Bader's analysis of the density", "program": "our DFT code", "known_error": "In our tests on over 100 crystals, our DFT code's and VASP's mean charges of an element differed by 0.01 e in the median, and by about 0.3 e at most, in perchlorates, where our DFT code's match a calculation with all the electrons."}, "notes": ["A Bader charge is not an oxidation state: in a salt it's usually smaller, and in an alloy it also counts how the atoms share the space.", "Our own script averages the atoms' charges, and gives any maximum of the density on a bond between two like atoms of a non-metal or metalloid to those atoms.", "Electrons between the atoms, as in an electride, count as an atom's unless the density has a maximum there."], "values": {"mean_charges_e": {"Y": 0.82, "Mg": -0.85, "O": -1.61}, "mean_basin_volumes_Å3": {"Y": 23.6, "Mg": 28.7, "O": 13.5}}, "structure": {"cell": {"a": 4.835}, "sites": [["Y", "3c", 0, 0.5, 0.5], ["Mg", "1a", 0, 0, 0], ["O", "1b", 0.5, 0.5, 0.5]], "relaxed_in": "r²SCAN", "starting_structure": "a calculated one from the Alexandria database"}, "ground_state": {"method": "r²SCAN", "program": "our DFT code", "energy_above_hull_meV_per_atom": 28, "magnetic_order": "none"}, "run_times": {"this_property": ["Our DFT code, r²SCAN single point with Bader charges (5 atoms, 864 k-points): 11 s on 4 vCPUs (AMD EPYC)."]}}